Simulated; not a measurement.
{"formula": "ScMnNi", "space_group": "Imma", "property": "magnetic moments under pressure", "method": {"name": "r²SCAN, from cells of slightly less and more volume with the shape and atoms relaxed, at 0 K", "program": "dft", "known_error": "In our tests of r²SCAN on three strongly magnetic metals, the net moment's fall with pressure was within 12% of the measured one in two of them, but three times too small in YFe₂, and in 29 crystals whose d ln m/d ln V was 1 or more, another meta-GGA found no magnetic order in half, and typically differed by a factor of two in the rest."}, "notes": ["r²SCAN can give V, Cr or Mn moments that are too large, or that the real metal lacks, and may then make it far too soft. In one test, on ten metals in which a third or more of the atoms were of those elements and had at least 1 μB, three bulk moduli were 24 to 43% below the measured ones, and the rest within 18%.", "The remaining notes are on the crystal's structure and ground state.", "r²SCAN can give a metal moments that are too large, or that the real one lacks, and can choose the wrong order.", "r²SCAN's large moments on Mn made several metals' volumes over 5% too large in our tests."], "values": {"log_moment_slope_with_log_volume": 0.77, "hydrostatic_bulk_modulus_GPa": 110}, "structure": {"cell": {"a": 5.188, "b": 5.074, "c": 6.846}, "sites": [["Sc", "4e", 0, 0.25, 0.6303], ["Mn", "4c", 0.25, 0.25, 0.25], ["Ni", "4a", 0, 0, 0]], "relaxed_in": "r²SCAN", "starting_structure": "a calculated one from the Alexandria database"}, "ground_state": {"method": "r²SCAN", "program": "dft", "energy_above_hull_meV_per_atom": 0, "magnetic_order": "ferromagnetic"}, "notes_on_the_results": {"notes": ["With 2% less and more volume (steps of 0.02 in ln V), and the shape and atoms relaxed, in the same magnetic order, the pressure changes by +2.29 and −2.10 GPa, which is a bulk modulus of 110 GPa. Each 1% of volume changes a by 0.37%, b by 0.33% and c by 0.30%.", "The integral of the spin density's size, which is 1.66 μB per atom, changes by −1.57% when squeezed and by +1.53% when stretched, so d ln m/d ln V is 0.77. The net moment changes by −0.031 and +0.031 μB per formula unit."]}, "run_times": {"this_property": ["r²SCAN relaxation in a fixed cell, 8 runs (6 atoms, 10×10×10 k-mesh, spin-polarised): from 8 s (1 step) to 22 s (3 steps) on 16 vCPUs (AMD EPYC), summing to 2.1 min."]}}